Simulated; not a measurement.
{"formula": "La2SeCl2", "space_group": "R-3m", "property": "plasma frequency and Fermi velocity", "method": {"name": "r²SCAN+rVV10", "program": "The DFT code and BoltzTraP2 26.3.1", "known_error": "In our tests on 28 metals, its plasma frequencies missed the measured ones by 13% in the median and were mostly too high, most of all in the magnets Fe and FeSn, at 1.7 and 2.6 times the measured."}, "notes": ["BoltzTraP2 interpolated the bands from 8636 irreducible k-points. The sums over the Fermi surface are at 300 K, without spin–orbit coupling. The plasma frequency is Drude's, unscreened. All electrons are taken to have one mean free path λ, which isn't calculated. Correlations that make electrons heavier are left out."], "structure": {"cell": {"a": 4.229, "c": 28.15}, "sites": [["La", "6c", 0, 0, 0.3931], ["Se", "3a", 0, 0, 0], ["Cl", "6c", 0, 0, 0.2148]], "relaxed_in": "r²SCAN+rVV10", "starting_structure": "a calculated one from the Open Quantum Materials Database"}, "values": {"plasma_frequency_eV": 3.28, "rms_fermi_velocity_1e5_m_per_s": 5.28, "resistivity_times_mean_free_path_1e-16_ohm_m2": 25.3, "lowest_plasma_frequency_eV": 0.31, "highest_plasma_frequency_eV": 4.01, "resistivity_times_mean_free_path_along_best_axis_1e-16_ohm_m2": 16.9, "resistivity_times_mean_free_path_along_worst_axis_1e-16_ohm_m2": null}, "ground_state": {"method": "r²SCAN+rVV10", "program": "dft", "energy_above_hull_meV_per_atom": 35, "magnetic_order": "none"}, "notes_on_the_results": {"notes": ["The plasma frequency is 4.01 eV in the ab plane and 0.31 along c, with a root mean square of 3.28. On their own k-mesh, these sums have 0.43 states per eV and atom at the Fermi level.", "The resistivity times λ is 16.9 × 10⁻¹⁶ Ω m² in the ab plane and 2200 along c, with a harmonic mean of 25.3. A product of over 999 isn't given as a value, since it is only rough, and the k-mesh's noise can make it far too low.", "These figures aren't quite converged: between the two densest k-meshes that were used, the lowest, the middle and the highest plasma frequency differ by 0.07, 0.02 and 0.02 eV."]}, "run_times": {"this_property": ["r²SCAN+rVV10 single point with band energies (5 atoms, 392 k-points, bands at 66 k-points): 27 s on 4 vCPUs (Intel Xeon).", "r²SCAN+rVV10 single point with band energies, 11 runs (5 atoms, 392 k-points): from 4 s (bands at 169 k-points) to 58 s (bands at 4,318 k-points) on 16 vCPUs, summing to 4.2 min.", "BoltzTraP2, band interpolation and Boltzmann transport, 5 runs (5 atoms, 3 bands): from 4 s (66 irreducible k-points) to 77 s (3,000 irreducible k-points) on 4 vCPUs (AMD EPYC), summing to 99 s.", "BoltzTraP2, band interpolation and Boltzmann transport (5 atoms, 3 bands, 8,636 irreducible k-points): 4.2 min on 32 vCPUs (Intel Xeon).", "Together these used 3.5 vCPU-hours."]}}